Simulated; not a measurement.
{"formula": "KCo5S8", "space_group": "C2/m", "property": "elastic stiffness", "method": {"name": "r²SCAN, from the stresses under strains of about 1% with the atoms relaxed, at 0 K", "program": "dft", "known_error": "In our tests of r²SCAN on semiconductors and insulators without moments, the bulk modulus was typically 6% from the measured one (167 crystals), and the shear modulus 4%, mostly too high (57)."}, "notes": ["The constants are the independent ones, in Voigt's notation, with x along a and y in the plane of a and b.", "The first three moduli are a polycrystal's, as Hill's means of Reuss's and Voigt's bounds, and they give the sound speeds and the Debye temperature. The hydrostatic bulk modulus is a single crystal's, in the limit of zero pressure. The minimum conductivity is Cahill's estimate of what vibrations alone would carry in the same solid fully disordered, at high temperature, and isn't the crystal's.", "An elastically stable crystal can still have unstable vibrations."], "caution": "The crystal's structure or ground state is in some doubt; see the notes after the results.", "structure": {"cell": {"a": 17.245, "b": 3.332, "c": 8.204, "beta": 106.6}, "sites": [["K", "2a", 0, 0, 0], ["Co", "2d", 0, 0.5, 0.5], ["Co", "4i", 0.1591, 0, 0.4737], ["Co", "4i", 0.2035, 0, 0.8263], ["S", "4i", 0.0779, 0, 0.6353], ["S", "4i", 0.2608, 0, 0.3459], ["S", "4i", 0.3242, 0, 0.0184], ["S", "4i", 0.4151, 0, 0.6674]], "relaxed_in": "r²SCAN", "starting_structure": "a calculated one from the Alexandria database"}, "values": {"bulk_modulus_GPa": 84.1, "shear_modulus_GPa": 45.9, "young_modulus_GPa": 117, "poisson_ratio": 0.27, "elastically_stable": true, "elastic_constants_GPa": {"C11": 150, "C12": 51.5, "C13": 45.9, "C22": 206, "C23": 56.9, "C33": 132, "C44": 49.6, "C55": 30.7, "C66": 53.0, "C15": 6.7, "C25": 7.1, "C35": 20.6, "C46": 11.9}, "density_g_per_cm3": 4.34, "hydrostatic_bulk_modulus_GPa": 79.7, "bulk_modulus_bounds_GPa": [79.7, 88.5], "shear_modulus_bounds_GPa": [42.9, 48.9], "universal_anisotropy_index": 0.81, "bulk_over_shear_modulus": 1.83, "young_moduli_along_x_y_z_GPa": [129, 173, 99.0], "linear_compressibilities_along_x_y_z_per_TPa": [4.28, 2.34, 5.92], "longitudinal_sound_speed_km_per_s": 5.79, "transverse_sound_speed_km_per_s": 3.25, "mean_sound_speed_km_per_s": 3.62, "debye_temperature_K": 426, "minimum_lattice_thermal_conductivity_W_per_m_K": 1.1}, "ground_state": {"method": "r²SCAN", "program": "dft", "energy_above_hull_meV_per_atom": 13, "magnetic_order": "none"}, "notes_on_the_results": {"notes": ["The remaining notes are on the crystal's structure and ground state.", "In r²SCAN, a gap as narrow as this crystal's is often half the real one, or less."]}, "run_times": {"this_property": ["r²SCAN relaxation in a fixed cell for the elastic constants, 9 runs (14 atoms, 240 k-points): from 16 s (4 steps) to 50 s (5 steps) on 16 vCPUs (Intel Xeon), summing to 4.8 min."]}}